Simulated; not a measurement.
{"formula": "LaAg2Si2", "space_group": "P4/nmm", "property": "electric field gradients and quadrupole couplings", "method": {"name": "r²SCAN", "program": "dft", "known_error": "In our tests on 74 crystals, 83 quadrupole couplings of various elements lay typically 10% from the measured ones, and within 25% four times in five, though small ones can be far off."}, "notes": ["The gradients are for atoms at rest. Vzz is the tensor's principal value of largest size. A coupling is the size of eQVzz/h, for the isotope's tabulated quadrupole moment Q (Stone, IAEA, INDC(NDS)-0833, 2021). A site's number counts its element's sites in the structure's order."], "values": {"sites": {"La": {"Vzz_1e21_V_per_m2": 4.07, "asymmetry": 0.0, "Vzz_axis": "along c", "isotope": "139La", "quadrupole_coupling_size_MHz": 20.3, "highest_NQR_line_MHz": 4.35}, "Ag1": {"Vzz_1e21_V_per_m2": -2.79, "asymmetry": 0.0}, "Ag2": {"Vzz_1e21_V_per_m2": -1.55, "asymmetry": 0.0}, "Si1": {"Vzz_1e21_V_per_m2": -4.76, "asymmetry": 0.0}, "Si2": {"Vzz_1e21_V_per_m2": 0.78, "asymmetry": 0.0}}}, "structure": {"origin_choice": 2, "cell": {"a": 4.383, "c": 10.449}, "sites": [["La", "2c", 0.25, 0.25, 0.2543], ["Ag", "2a", 0.75, 0.25, 0], ["Ag", "2c", 0.25, 0.25, 0.626], ["Si", "2b", 0.75, 0.25, 0.5], ["Si", "2c", 0.25, 0.25, 0.865]], "relaxed_in": "r²SCAN", "starting_structure": "a guess, made by putting other elements into a known structure and scaling its cell"}, "ground_state": {"method": "r²SCAN", "program": "dft", "energy_above_hull_meV_per_atom": 139, "magnetic_order": "none"}, "notes_on_the_results": {"notes": ["At Ag1, Ag2, Si1 and Si2, a coarser mesh of k-points may change the gradient by up to a quarter, or by 0.04 × 10²¹ V/m² where it is small.", "The remaining notes are on the crystal's structure and ground state.", "The crystal lies 139 meV per atom above another structure of this formula, a measured one (COD 1509662) in space group I4/mmm."]}, "run_times": {"this_property": ["r²SCAN single point with electric field gradients, 2 runs (10 atoms): 5 s (968 k-points) and 8 s (1,960 k-points) on 16 vCPUs (AMD EPYC)."]}}